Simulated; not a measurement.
{"formula": "LaCo2Sn2", "space_group": "P4/nmm", "property": "a calculation that gave no result", "of": {"calculation": "magnetocrystalline anisotropy", "settings": {"functional": "r2SCAN", "self-consistent": false}}, "method": {"name": "magnetocrystalline anisotropy, for the crystal as relaxed in r²SCAN", "program": "dft"}, "notes": ["The remaining notes are on the crystal's structure and ground state.", "r²SCAN puts the magnetic metals Cr, Fe and Co too low in energy beside many of their compounds, so one that has been made can seem unstable, most of all where that element is among its competing phases.", "r²SCAN can give a metal moments that are too large, or that the real one lacks, and can choose the wrong order."], "caution": "The crystal's structure or ground state is in some doubt; see the notes after the results.", "structure": {"origin_choice": 2, "cell": {"a": 4.522, "c": 10.378}, "sites": [["La", "2c", 0.25, 0.25, 0.2363], ["Co", "2a", 0.75, 0.25, 0], ["Co", "2c", 0.25, 0.25, 0.6267], ["Sn", "2b", 0.75, 0.25, 0.5], ["Sn", "2c", 0.25, 0.25, 0.8754]], "relaxed_in": "r²SCAN", "starting_structure": "a calculated one from the Alexandria database"}, "ground_state": {"method": "r²SCAN", "program": "dft", "energy_above_hull_meV_per_atom": 143, "magnetic_order": "antiferromagnetic"}, "notes_on_the_results": {"notes": ["The anisotropy is not settled, since the spins' response to spin–orbit coupling comes out unstable. An unstable response may be the method's fault, or the calculated collinear order may be no minimum.", "The remaining notes are on the crystal's structure and ground state.", "Another structure of this formula, one built by analogy with a form of LaCo₂Ge₂, in space group I4/mmm, lies 13 meV per atom below the crystal.", "In its magnetic order, a distortion strains the crystal by up to 0.8% and shifts atoms by up to 0.02 Å, which is averaged out in the structure that is given."]}, "run_times": {"this_calculation": ["r²SCAN single point with force-theorem magnetic anisotropy, stopped by an error, 3 runs (20 atoms, 96 k-points, spin-polarised): 4.8 to 7.8 min each on 16 vCPUs, summing to 18 min."]}}